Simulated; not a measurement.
{"formula": "InTaO4", "space_group": "P2/c", "property": "orbital make-up of the electronic states", "method": {"name": "r²SCAN, with Löwdin's projections of the states", "program": "our DFT code", "known_error": "In our tests on 61 crystals, our DFT code and VASP agreed within 0.05 eV on a centre and 1 point on a share nine times in ten, but another choice of orbitals often changes a share by 10 to 60% of itself, and typically moves a centre by 0.1 eV, or by 0.3 for an early metal's d and 0.7 for a metal's p."}, "notes": ["Our DFT code projects the states on free atoms' orbitals, made orthogonal by Löwdin's method, and our own script averages over energy, so counts and shares are approximate.", "A shell's centre is the mean energy of the middle 80% of its filled states, over all its element's atoms, and its marks are the means around their 10% and 90% points. Its count includes its share of the bonds, so a formally empty shell has one too.", "What a shell has below the lowest energy that is counted, as in the 2s bands of N, O and F, is left out, so its count can be short.", "Energies are from the valence-band top, and states are counted down to −12 eV, or −17 for In 5s. A shell may have gaps between its marks, so its centre is a mean and needn't be a level. Weight in a distant band can pull a mark far out, and the centre too.", "The shares of the highest filled and the lowest empty state are means over any states that are degenerate with them. Those within 0.3 eV can differ, since a flatter band nearby can outweigh that state.", "The rest of the states lies in shells that aren't named, such as most elements' outer s, or in no orbital, as between the atoms. Most metals' empty p shells aren't projected on, so their neighbours' counts and shares take in part of that weight.", "These states are calculated without spin–orbit coupling, which would split In 5p and Ta 5d.", "The remaining notes are on the crystal's structure and ground state.", "In a wide-gap oxide of Ti, V, Nb, Ta, Mo or W, the gap in r²SCAN is typically 0 to 15% below the measured edge of absorption, by our tests."], "values": {"filled_shells": {"In 5s": {"electrons_per_atom": 0.5, "centre_eV": -4.91, "lower_mark_eV": -5.6, "upper_mark_eV": -2.5}, "In 5p": {"electrons_per_atom": 0.7, "centre_eV": -3.33, "lower_mark_eV": -4.8, "upper_mark_eV": -1.3}, "Ta 5d": {"electrons_per_atom": 2.3, "centre_eV": -3.35, "lower_mark_eV": -5.1, "upper_mark_eV": -1.3}, "O 2p": {"electrons_per_atom": 4.9, "centre_eV": -2.08, "lower_mark_eV": -4.6, "upper_mark_eV": -0.4}}, "shares_within_0.3_eV_of_the_valence_band_top_percent": {"O 2p": 97, "Ta 5d": 1, "the rest": 2}, "shares_within_0.3_eV_of_the_conduction_band_bottom_percent": {"Ta 5d": 51, "In 5s": 26, "O 2p": 11, "In 5p": 2, "the rest": 9}, "shares_of_the_highest_filled_state_percent": {"O 2p": 97, "Ta 5d": 1, "the rest": 2}, "shares_of_the_lowest_empty_state_percent": {"Ta 5d": 49, "In 5s": 30, "O 2p": 12, "In 5p": 2, "the rest": 8}}, "structure": {"cell": {"a": 4.843, "b": 5.799, "c": 5.168, "beta": 91.31}, "sites": [["In", "2e", 0, 0.1772, 0.25], ["Ta", "2f", 0.5, 0.6733, 0.25], ["O", "4g", 0.2404, 0.1202, 0.5994], ["O", "4g", 0.2856, 0.3969, 0.0633]], "relaxed_in": "r²SCAN", "starting_structure": "a measured one from the Crystallography Open Database"}, "ground_state": {"method": "r²SCAN", "program": "our DFT code", "energy_above_hull_meV_per_atom": 0, "magnetic_order": "none"}, "run_times": {"this_property": ["Our DFT code, r²SCAN single point with density of states (12 atoms, 5×5×5 k-mesh, 1,320-point k-mesh for the density of states): 59 s on 16 vCPUs (AMD EPYC)."]}}